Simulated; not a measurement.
{"material": "amorphous SiO₂/largely crystalline HfO₂ with an oxide layer of 50% Be and 50% Ti", "family": "dipole layers between amorphous silica and largely crystalline hafnia", "design": {"dopant": "Ti", "codopant": "Be", "share": 50}, "added_cations_1e14_per_cm2": {"Be": 3.63, "Ti": 3.63}, "method": "Learned potentials made this structure. NEP89 quenched the two films, and PET-MAD relaxed them, and then, with every mass set to 25 u, melted the middle of the stack at 5000 K, held it at 3200 K for 4.5 ps, cooled it to 1400 K in 9 ps and then to 100 K, and relaxed it. r²SCAN at 500 eV (PAW, Γ point, dipole correction) then relaxed it for up to 12 steps, towards 0.12 eV/Å. Atoms tagged 0 stayed where the potentials put them, and those tagged 2 moved as one body. The undoped stacks' and crystalline oxides' values were calculated beforehand in the DFT code, with the same PAW files. A threshold shift is the vacuum step of a blank, which is the same stack with a layer of HfO₂, less this stack's.", "check_against_measurements": "This method missed its check: for six elements, differences between mean shifts were 0.32 V off, where 0.25 was allowed and predicting no change gives 0.44. That supports a large change's direction, and not its size. The other quantities are unchecked. No measured shift was compared for Be. Measured with Ti alone, in other stacks: about +0.25 V for 1 nm of its oxide (Maeng et al., Applied Physics Letters 96, 082905, 2010).", "limits": "There is no silicon channel, gate metal or fixed charge, and the layer was put at the interface by hand. The potentials have no explicit long-range electrostatics. PET-MAD's energies favour large dipoles more than r²SCAN's do, so it probably exaggerates differences between layers. The slab's free faces can set its gap. The melt's height is fixed by an assumed volume for each oxide, which the added thickness mostly repeats.", "note": "This is one small glass. Its step scatters from glass to glass by 0.6 to 1.2 V, depending on the layer, so only the mean of many is a prediction. A state's shares are as the DFT code divides it among the atoms, and another division would give other shares.", "zero_of_the_shifts": "The blank only adds HfO₂ to HfO₂, which should shift nothing, yet its vacuum step lies 0.26 ± 0.05 V from that of the stack with no layer, for an unknown cause. So the zero of these shifts is unsure by about that much, and those from the blank were mostly more negative than the measured ones.", "threshold_shift_of_all_cells_V": {"mean": 0.081, "standard_error": 0.068, "cells": 128, "mean_from_the_stack_with_no_layer": 0.345}, "r2SCAN": {"vacuum_step_hafnia_less_silica_eV": -2.122, "slab_gap_eV": 2.773, "highest_filled_state_shares": {"O": 0.94, "Si": 0.03, "Hf": 0.0, "Ti": 0.0, "Be": 0.03}, "lowest_empty_state_shares": {"O": 0.21, "Si": 0.0, "Hf": 0.05, "Ti": 0.73, "Be": 0.01}, "threshold_shift_V": 0.298, "largest_force_left_eV_per_angstrom": 0.43, "dopants": {"Be": {"effective_coordination_number": 2.57, "oxygen_bond_angstrom": 1.525, "share_of_its_oxygens_on_Si": 0.7, "share_of_its_oxygens_on_Hf": 0.3}, "Ti": {"effective_coordination_number": 5.03, "oxygen_bond_angstrom": 1.918, "share_of_its_oxygens_on_Si": 0.1, "share_of_its_oxygens_on_Hf": 0.8}}, "Si_O_Si_bridges": 42, "oxygens_on_one_Si": 12, "O_O_bonds": 0}, "structure_from_the_learned_potentials": {"cell_angstrom": [10.5, 10.5, 28.0], "elements": "O Si O O O O O O Si Si O O O Si O O O Si O O Si O O O Si Si O Si Si Si Si O O O O O O Si Si O Si O Si O O O O O Si Si O O O Si O O O Si O O Si O Si O O Si Si O O O O O Hf O O O Hf O O O O O O O O O Hf O Hf O O O O O O O Hf O O O O O Hf O Hf O O O Hf O Hf Hf Hf O O O Hf O Hf Hf O O O Hf Hf O Hf O Hf O O Hf O O O Hf O Hf Hf Hf O Hf O O O O O O O Ti O Be O Be O Be O Be O Ti Ti Ti O O", "tags": "11000011000111110101000110110001100010001001010111000100100101010110100021211122221122221212212211122111121222221212111121122122212211111212211111111111111111111111", "positions_angstrom": [[9.534, 4.261, 12.458], [0.754, 1.162, 9.156], [7.84, 9.416, 5.527], [8.157, 5.403, 7.316], [1.144, 0.239, 5.774], [3.814, 4.537, 5.514], [3.036, 8.5, 13.02], [6.357, 1.162, 9.737], [5.002, 1.686, 6.049], [2.759, 5.348, 6.477], [5.724, 2.92, 5.303], [2.478, 4.236, 10.407], [4.374, 9.92, 9.625], [4.615, 8.37, 12.988], [7.285, 5.413, 11.547], [5.203, 7.015, 12.272], [7.448, 3.324, 8.824], [8.901, 5.242, 11.35], [1.737, 1.59, 7.896], [10.129, 0.811, 14.207], [8.158, 5.497, 5.688], [0.932, 2.723, 5.576], [3.029, 6.828, 5.895], [9.235, 4.907, 9.772], [9.518, 8.119, 11.562], [9.995, 9.21, 8.579], [9.823, 8.569, 10.045], [0.766, 1.74, 14.895], [6.322, 9.556, 6.093], [4.019, 7.942, 6.511], [8.679, 4.283, 8.366], [5.386, 5.939, 9.829], [9.86, 6.546, 11.684], [1.177, 5.092, 6.376], [6.14, 9.698, 7.711], [0.122, 8.522, 5.531], [0.338, 2.481, 9.962], [4.744, 5.787, 8.373], [5.435, 4.437, 5.758], [9.903, 0.354, 8.629], [5.702, 5.765, 11.409], [5.652, 0.36, 5.432], [0.051, 3.935, 6.153], [4.726, 4.512, 11.859], [9.838, 3.474, 7.548], [4.883, 3.383, 9.522], [8.956, 8.503, 7.567], [5.135, 8.398, 14.535], [9.345, 10.004, 13.691], [6.082, 2.494, 8.911], [4.578, 7.365, 7.947], [5.369, 8.294, 5.679], [9.338, 4.465, 5.2], [7.073, 9.459, 11.879], [8.583, 6.984, 5.288], [2.973, 9.179, 6.42], [1.668, 0.199, 10.07], [1.333, 9.26, 6.377], [5.412, 1.902, 7.594], [10.262, 9.125, 12.614], [9.041, 8.372, 5.945], [5.532, 9.57, 12.366], [1.845, 1.586, 6.276], [7.955, 8.094, 12.037], [5.596, 4.886, 7.32], [3.891, 3.572, 10.755], [5.917, 10.149, 9.27], [3.397, 1.702, 5.866], [2.152, 1.723, 14.063], [3.217, 5.222, 8.059], [0.969, 8.95, 7.934], [6.674, 5.241, 5.059], [6.485, 7.712, 22.515], [9.34, 0.735, 17.464], [10.442, 5.974, 22.888], [1.377, 9.131, 15.314], [3.331, 3.092, 13.416], [9.31, 2.494, 19.328], [2.383, 9.47, 22.935], [5.188, 9.461, 22.884], [2.702, 4.214, 21.111], [10.482, 4.225, 20.925], [4.185, 9.47, 19.321], [6.606, 5.975, 18.571], [2.384, 5.964, 22.929], [7.958, 0.715, 21.124], [6.484, 0.713, 22.511], [7.63, 9.466, 22.941], [0.146, 7.614, 18.768], [10.489, 0.717, 20.928], [8.006, 10.458, 12.818], [10.434, 2.477, 22.879], [2.708, 0.715, 21.12], [1.338, 1.185, 16.362], [5.239, 7.707, 20.926], [7.96, 7.72, 21.13], [2.791, 2.375, 17.642], [9.175, 7.75, 17.294], [6.583, 2.468, 19.137], [5.231, 4.211, 20.918], [2.378, 2.469, 22.93], [0.144, 3.226, 14.995], [5.324, 0.672, 18.76], [9.235, 4.107, 17.382], [0.17, 4.937, 13.976], [10.49, 7.731, 20.935], [6.757, 3.889, 17.011], [7.954, 4.221, 21.118], [3.822, 5.964, 21.402], [7.625, 2.466, 22.93], [9.072, 5.97, 21.414], [1.234, 4.218, 22.508], [2.784, 5.932, 17.594], [5.237, 0.708, 20.923], [9.387, 9.44, 19.285], [5.187, 5.957, 22.88], [5.402, 7.862, 18.85], [6.851, 0.725, 17.247], [8.014, 9.55, 17.623], [8.158, 5.814, 17.101], [5.183, 2.465, 22.877], [6.701, 9.485, 19.12], [1.41, 5.977, 19.157], [1.24, 7.72, 22.518], [1.235, 0.718, 22.513], [4.1, 5.91, 19.246], [3.824, 9.465, 21.407], [7.63, 5.962, 22.939], [9.068, 2.47, 21.405], [4.074, 7.627, 17.319], [10.44, 9.478, 22.899], [3.818, 2.465, 21.4], [4.018, 2.479, 19.307], [4.204, 4.05, 17.321], [4.028, 0.914, 17.269], [8.027, 2.376, 17.75], [1.234, 2.161, 18.912], [6.48, 4.214, 22.506], [0.208, 4.196, 18.806], [9.076, 9.47, 21.419], [2.709, 7.717, 21.123], [5.539, 4.232, 18.875], [1.093, 9.746, 18.078], [9.371, 5.972, 19.135], [4.069, 5.837, 15.627], [9.494, 5.989, 15.416], [6.612, 5.935, 15.608], [4.952, 3.272, 14.579], [2.032, 4.519, 13.446], [0.096, 0.613, 18.849], [1.684, 4.186, 17.346], [3.045, 10.309, 9.978], [3.64, 2.258, 11.642], [1.195, 3.601, 10.218], [6.97, 9.399, 10.248], [1.461, 10.09, 16.53], [6.572, 8.148, 17.021], [1.887, 8.321, 14.015], [9.103, 9.049, 15.009], [5.345, 4.476, 15.786], [5.302, 7.332, 15.888], [10.464, 7.707, 15.556], [0.915, 7.007, 14.145], [1.163, 7.137, 17.008]]}, "structure_after_r2SCAN": {"cell_angstrom": [10.5, 10.5, 28.0], "elements": "O Si O O O O O O Si Si O O O Si O O O Si O O Si O O O Si Si O Si Si Si Si O O O O O O Si Si O Si O Si O O O O O Si Si O O O Si O O O Si O O Si O Si O O Si Si O O O O O Hf O O O Hf O O O O O O O O O Hf O Hf O O O O O O O Hf O O O O O Hf O Hf O O O Hf O Hf Hf Hf O O O Hf O Hf Hf O O O Hf Hf O Hf O Hf O O Hf O O O Hf O Hf Hf Hf O Hf O O O O O O O Ti O Be O Be O Be O Be O Ti Ti Ti O O", "tags": "11000011000111110101000110110001100010001001010111000100100101010110100021211122221122221212212211122111121222221212111121122122212211111212211111111111111111111111", "positions_angstrom": [[9.518, 3.964, 12.355], [0.749, 1.168, 9.161], [7.84, 9.416, 5.527], [8.157, 5.403, 7.316], [1.144, 0.239, 5.774], [3.814, 4.537, 5.514], [2.887, 7.855, 13.137], [6.526, 1.118, 9.679], [5.002, 1.686, 6.049], [2.759, 5.348, 6.477], [5.724, 2.92, 5.303], [2.508, 4.066, 10.438], [4.277, 10.227, 9.561], [4.463, 7.794, 13.109], [7.261, 5.063, 11.518], [5.156, 6.498, 12.418], [7.448, 3.324, 8.824], [8.876, 5.024, 11.322], [1.737, 1.59, 7.896], [9.796, 0.179, 14.453], [8.158, 5.497, 5.688], [0.932, 2.723, 5.576], [3.029, 6.828, 5.895], [9.26, 4.862, 9.748], [9.365, 7.886, 11.471], [9.995, 9.21, 8.579], [9.77, 8.535, 10.053], [0.59, 1.045, 14.818], [6.322, 9.556, 6.093], [4.019, 7.942, 6.511], [8.679, 4.283, 8.366], [5.31, 5.8, 9.881], [9.786, 6.343, 11.644], [1.177, 5.092, 6.376], [6.14, 9.698, 7.711], [0.122, 8.522, 5.531], [0.266, 2.519, 9.896], [4.744, 5.787, 8.373], [5.435, 4.437, 5.758], [9.903, 0.354, 8.629], [5.674, 5.383, 11.408], [5.652, 0.36, 5.432], [0.051, 3.935, 6.153], [4.778, 4.06, 11.852], [9.838, 3.474, 7.548], [4.88, 3.259, 9.478], [8.956, 8.503, 7.567], [4.985, 7.73, 14.662], [9.043, 9.381, 13.878], [6.135, 2.438, 8.889], [4.578, 7.365, 7.947], [5.369, 8.294, 5.679], [9.338, 4.465, 5.2], [6.81, 9.062, 11.924], [8.583, 6.984, 5.288], [2.973, 9.179, 6.42], [1.671, 0.31, 10.147], [1.333, 9.26, 6.377], [5.412, 1.902, 7.594], [9.998, 8.713, 12.728], [9.041, 8.372, 5.945], [5.278, 9.04, 12.46], [1.845, 1.586, 6.276], [7.768, 7.753, 11.804], [5.596, 4.886, 7.32], [3.882, 3.322, 10.693], [5.836, 10.182, 9.258], [3.397, 1.702, 5.866], [1.82, 0.912, 13.777], [3.217, 5.222, 8.059], [0.969, 8.95, 7.934], [6.674, 5.241, 5.059], [6.43, 6.767, 22.486], [9.245, -0.162, 17.432], [10.386, 5.029, 22.86], [1.156, 8.398, 15.327], [3.095, 2.238, 13.242], [9.222, 1.566, 19.28], [2.328, 8.525, 22.907], [5.133, 8.516, 22.856], [2.647, 3.27, 21.083], [10.428, 3.28, 20.896], [4.128, 8.517, 19.286], [6.533, 5.015, 18.539], [2.329, 5.019, 22.901], [7.903, -0.23, 21.096], [6.429, -0.232, 22.483], [7.575, 8.521, 22.913], [0.011, 6.633, 18.786], [10.434, -0.228, 20.9], [7.669, 9.866, 13.096], [10.379, 1.532, 22.85], [2.653, -0.23, 21.092], [1.32, 0.496, 16.206], [5.184, 6.762, 20.898], [7.906, 6.775, 21.102], [2.707, 1.501, 17.608], [9.097, 6.829, 17.275], [6.506, 1.544, 19.09], [5.176, 3.266, 20.89], [2.323, 1.524, 22.902], [0.074, 2.561, 14.917], [5.226, -0.273, 18.703], [9.099, 3.228, 17.347], [0.127, 4.286, 13.933], [10.436, 6.786, 20.907], [6.613, 2.952, 16.913], [7.9, 3.276, 21.09], [3.767, 5.019, 21.373], [7.57, 1.521, 22.902], [9.018, 5.025, 21.386], [1.179, 3.273, 22.48], [2.687, 5.042, 17.588], [5.182, -0.237, 20.895], [9.352, 8.504, 19.233], [5.132, 5.012, 22.852], [5.369, 6.915, 18.818], [6.746, -0.201, 17.196], [7.956, 8.641, 17.527], [7.989, 4.906, 16.967], [5.128, 1.52, 22.849], [6.642, 8.539, 19.03], [1.327, 5.049, 19.132], [1.185, 6.775, 22.49], [1.18, -0.226, 22.484], [4.018, 4.966, 19.221], [3.769, 8.52, 21.378], [7.575, 5.018, 22.911], [9.013, 1.525, 21.376], [4.035, 6.682, 17.3], [10.385, 8.533, 22.871], [3.763, 1.52, 21.372], [3.949, 1.566, 19.269], [4.087, 3.162, 17.274], [3.906, -0.006, 17.246], [7.914, 1.461, 17.691], [1.148, 1.313, 18.874], [6.425, 3.269, 22.478], [0.106, 3.266, 18.759], [9.022, 8.525, 21.39], [2.654, 6.772, 21.095], [5.444, 3.291, 18.829], [1.09, 9.106, 18.003], [9.292, 5.049, 19.15], [3.943, 4.952, 15.56], [9.378, 5.212, 15.373], [6.468, 4.988, 15.494], [4.61, 2.34, 14.522], [1.97, 3.746, 13.338], [-0.014, -0.253, 18.852], [1.58, 3.314, 17.302], [3.159, 10.953, 10.25], [3.575, 1.817, 11.308], [1.164, 3.594, 10.17], [6.684, 9.322, 10.348], [1.363, 9.414, 16.468], [6.546, 7.124, 16.966], [1.719, 7.62, 14.054], [8.886, 8.326, 15.15], [5.161, 3.549, 15.695], [5.196, 6.44, 15.825], [10.338, 6.952, 15.617], [0.816, 6.28, 14.171], [1.084, 6.324, 17.013]]}, "run_times": ["melt and quench of 2 cells with the learned potential PET-MAD, 64 runs (164 atoms): 2,217 to 6,527 s each on 4 vCPUs (AMD EPYC, Intel Xeon).", "r²SCAN relaxation, 128 runs (164 atoms): 104 to 839 s each on 16 vCPUs (AMD EPYC, Intel Xeon).", "HSE06 single point, 4 runs (164 atoms): 380 to 562 s each on 16 vCPUs (AMD EPYC)."]}